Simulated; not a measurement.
{"material": "amorphous Al₄₇Si₃₃Hf₂₀ oxide", "family": "amorphous high-κ oxides", "design": {"base": "Al", "second": "Hf", "second_percent": 20, "third": "Si", "third_percent": 33, "fourth": null, "fourth_percent": 0, "nitrogen": 0}, "nominal_atomic_percent": {"Al": 17.0, "Hf": 7.23, "O": 63.83, "Si": 11.93}, "method": "One cell of this glass, which learned potentials quenched from the melt and DFT then relaxed. One cell's values scatter about the glass's. Springs kept the hot anions from pairing. So fast a quench leaves more disorder than a real glass has, and the composition may really crystallise or unmix. VASP then calculated the cells in r²SCAN+rVV10 at one k-point, without spin. A cell counts as relaxed if no force is over 0.15 eV/Å. A learned potential proposes how the ions follow a strain or a field, and directions in which it slides are pinned. That can leave one cell's modulus a fifth too high. The moduli are Voigt's averages, an upper bound. Neighbours are counted within 1.32 times the cation's usual distance to its three nearest anions, and their means are over the cations. The mean bond length averages each kind of bond's median. The formation energy is from the elements' crystals and molecules, whose runs had their own cutoff and k-meshes, with no correction. The electrons' responses are plain r²SCAN's. The spectrum is of independent electrons on a finer mesh, with the empty bands raised by HSE06's shift. Tauc's line is fitted where α is 30,000 to 200,000 per cm, and no gap is given where it ends well below the cells' lowest transitions. The index is at 633 nm, from ε∞ in a finite field, with that spectrum's dispersion.", "check_against_measurements": {"summary": "Against measurements on dense films and bulk glasses of oxides and oxynitrides, this method's mean error, and its root-mean-square error in a change, were: density 1% low and 5% (45 cases); Young's modulus 18% low and 21% (29 cases); index 1% high and 3% (34 cases); dielectric constant κ 3% low and 37% (76 cases); Tauc gap 13% low and 23% (31 cases, and 1 with no value). Over amorphous materials of all sorts, they were 1% high and 2% for 50 bond lengths, and 1% high and 13% for 53 coordination numbers. No formation energy or thermal conductivity was compared.", "properties": {"density": {"bar": "met", "least_change_taken_as_resolved": "12%"}, "Young's modulus": {"bar": "missed, with an error in a change of 21% (23% among films), against a bar of 11% and 64% for predicting no change", "least_change_taken_as_resolved": "26%"}, "refractive index": {"bar": "missed, with an error in a change of 4.1% among films, against a bar of 3.5% and 19% for predicting no change", "least_change_taken_as_resolved": "7%"}, "dielectric constant κ": {"bar": "missed, with an error in a change of 37% (45% among films), against a bar of 15% and 90% for predicting no change", "least_change_taken_as_resolved": "57%"}, "Tauc gap": {"bar": "missed, with an error in a change of 23%, against a bar of 9% and 39% for predicting no change", "least_change_taken_as_resolved": "26%"}, "mean bond length": {"bar": "missed, with an error in a change of 2.7% among films, against a bar of 2% and 22% for predicting no change", "least_change_taken_as_resolved": "4%"}, "mean coordination number": {"bar": "missed, with an error in a change of 13% (15% among films), against a bar of 10% and 69% for predicting no change", "least_change_taken_as_resolved": "17%"}}}, "atoms_in_the_cell": {"Al": 18, "Hf": 7, "O": 65, "Si": 12}, "density_g_per_cm3": 4.333, "youngs_modulus_gpa": 127.034, "mean_coordination": 4.757, "mean_bond_length_angstrom": 1.836, "formation_energy_ev_per_atom": -3.207, "bulk_modulus_gpa": 89.951, "shear_modulus_gpa": 50.226, "failures": [], "structure_from_the_learned_potential": {"cubic_cell_side_angstrom": 10.626, "positions_angstrom": {"Al": [[4.312, 0.46, 0.125], [7.656, 7.973, 9.674], [0.658, 8.011, 3.159], [0.556, 5.843, 5.742], [4.475, 2.861, 5.741], [9.342, 10.393, 2.583], [5.646, 8.38, 7.647], [2.975, 2.375, 2.652], [4.291, 4.739, 3.378], [6.187, 8.972, 1.736], [2.341, 9.327, 8.947], [10.406, 8.651, 0.184], [9.232, 6.186, 1.47], [7.87, 10.013, 6.864], [1.113, 2.954, 6.384], [3.44, 4.949, 7.137], [4.043, 7.882, 3.22], [10.19, 8.209, 7.633]], "Hf": [[10.483, 0.433, 5.096], [2.595, 8.03, 6.093], [9.082, 4.902, 7.814], [0.623, 3.835, 0.028], [6.416, 2.462, 8.907], [10.516, 3.421, 3.248], [4.939, 0.41, 7.271]], "O": [[4.963, 4.708, 6.081], [0.437, 5.004, 4.223], [9.648, 0.712, 9.119], [2.59, 4.112, 10.27], [4.214, 5.451, 8.584], [7.351, 8.784, 0.521], [7.389, 8.765, 8.1], [6.18, 2.251, 5.301], [1.466, 8.561, 10.439], [8.061, 3.194, 7.053], [0.326, 1.395, 6.92], [5.234, 0.663, 9.286], [6.051, 7.826, 3.193], [6.989, 6.339, 5.172], [7.574, 10.41, 2.568], [1.72, 10.089, 5.369], [2.246, 8.166, 2.291], [3.441, 1.813, 0.83], [5.024, 2.502, 7.52], [9.93, 6.627, 6.892], [4.952, 7.162, 6.591], [9.985, 2.316, 0.616], [10.284, 9.399, 3.638], [3.818, 0.981, 5.683], [6.132, 4.937, 3.245], [1.371, 8.435, 7.68], [0.048, 4.301, 6.679], [9.574, 9.523, 6.628], [7.092, 0.968, 7.539], [5.509, 0.097, 1.382], [2.945, 0.69, 3.206], [7.137, 5.82, 7.585], [8.474, 3.602, 3.707], [7.658, 1.228, 0.259], [5.22, 3.147, 10.285], [4.458, 8.423, 1.595], [9.864, 1.244, 3.285], [0.842, 2.284, 4.77], [10.289, 7.626, 1.625], [3.798, 3.212, 4.106], [8.262, 6.485, 2.866], [3.338, 6.959, 10.534], [3.963, 3.994, 1.842], [6.083, 9.685, 6.362], [10.291, 4.833, 1.578], [8.125, 6.364, 10.586], [10.167, 5.012, 9.429], [1.116, 7.474, 4.809], [3.836, 9.274, 7.711], [0.775, 2.714, 8.964], [7.555, 4.077, 9.399], [1.465, 3.037, 2.061], [9.543, 8.233, 9.347], [2.799, 3.393, 6.631], [3.459, 9.628, 10.405], [2.249, 6.09, 6.538], [7.641, 4.282, 1.309], [3.808, 6.307, 3.829], [6.471, 2.314, 2.448], [8.44, 0.801, 5.564], [9.812, 10.276, 0.844], [1.694, 0.282, 8.875], [5.633, 7.618, 9.279], [3.772, 9.082, 4.537], [5.646, 5.623, 0.183]], "Si": [[7.141, 5.046, 10.62], [6.847, 0.954, 1.697], [0.483, 1.233, 8.518], [4.65, 6.404, 9.775], [6.882, 6.485, 3.601], [3.069, 10.608, 4.611], [3.795, 3.385, 0.361], [6.041, 5.923, 6.416], [7.23, 3.72, 2.766], [2.948, 8.326, 0.742], [7.496, 1.989, 6.153], [9.304, 1.031, 0.036]]}}, "structure_relaxed_by_dft": {"cubic_cell_side_angstrom": 10.605, "positions_angstrom": {"Al": [[4.312, 0.458, 0.117], [7.645, 7.964, 9.654], [0.659, 7.975, 3.164], [0.558, 5.836, 5.728], [4.446, 2.848, 5.732], [9.32, 10.352, 2.582], [5.639, 8.374, 7.63], [2.97, 2.366, 2.641], [4.266, 4.735, 3.376], [6.177, 8.953, 1.737], [2.335, 9.313, 8.923], [10.382, 8.632, 0.186], [9.212, 6.172, 1.464], [7.856, 9.987, 6.832], [1.101, 2.944, 6.36], [3.419, 4.918, 7.146], [4.031, 7.872, 3.211], [10.186, 8.192, 7.616]], "Hf": [[10.463, 0.418, 5.085], [2.635, 7.993, 6.086], [9.068, 4.907, 7.803], [0.631, 3.84, 0.021], [6.425, 2.446, 8.887], [10.489, 3.4, 3.229], [4.946, 0.42, 7.241]], "O": [[4.938, 4.695, 6.07], [0.43, 4.99, 4.211], [9.606, 0.721, 9.093], [2.601, 4.098, 10.221], [4.227, 5.438, 8.563], [7.354, 8.764, 0.532], [7.373, 8.764, 8.088], [6.144, 2.226, 5.288], [1.461, 8.55, 10.421], [8.041, 3.198, 7.024], [0.316, 1.387, 6.894], [5.24, 0.66, 9.262], [6.038, 7.82, 3.198], [6.969, 6.329, 5.179], [7.553, 10.39, 2.583], [1.712, 10.058, 5.363], [2.246, 8.155, 2.297], [3.452, 1.813, 0.827], [5.019, 2.5, 7.507], [9.903, 6.621, 6.866], [4.916, 7.159, 6.573], [9.964, 2.32, 0.615], [10.253, 9.356, 3.641], [3.797, 0.979, 5.675], [6.11, 4.935, 3.253], [1.384, 8.407, 7.664], [0.038, 4.287, 6.661], [9.562, 9.506, 6.608], [7.089, 0.964, 7.51], [5.494, 0.092, 1.383], [2.936, 0.681, 3.188], [7.106, 5.823, 7.594], [8.445, 3.583, 3.725], [7.638, 1.231, 0.275], [5.24, 3.153, 10.267], [4.456, 8.398, 1.584], [9.846, 1.234, 3.265], [0.852, 2.27, 4.748], [10.274, 7.605, 1.625], [3.782, 3.201, 4.093], [8.248, 6.469, 2.865], [3.324, 6.938, 10.512], [3.957, 4.005, 1.833], [6.078, 9.657, 6.324], [10.259, 4.811, 1.573], [8.11, 6.353, 10.559], [10.168, 5.04, 9.409], [1.131, 7.45, 4.809], [3.832, 9.271, 7.692], [0.745, 2.725, 8.929], [7.573, 4.057, 9.383], [1.466, 3.032, 2.04], [9.532, 8.222, 9.32], [2.787, 3.369, 6.622], [3.456, 9.611, 10.375], [2.238, 6.062, 6.54], [7.625, 4.277, 1.319], [3.793, 6.304, 3.84], [6.433, 2.319, 2.451], [8.422, 0.799, 5.529], [9.789, 10.251, 0.845], [1.677, 0.289, 8.864], [5.62, 7.614, 9.262], [3.77, 9.065, 4.531], [5.638, 5.615, 0.194]], "Si": [[7.132, 5.029, 10.596], [6.823, 0.955, 1.712], [0.466, 1.236, 8.494], [4.646, 6.395, 9.76], [6.869, 6.479, 3.607], [3.055, 10.584, 4.599], [3.807, 3.385, 0.354], [6.01, 5.911, 6.417], [7.203, 3.72, 2.774], [2.939, 8.311, 0.739], [7.483, 1.991, 6.119], [9.282, 1.029, 0.04]]}}, "run_times": ["melt and quench on the learned potential PET-MAD-S 1.6 (with VASP's single points, to correct its pressure), 6 runs (97 to 102 atoms): 6,058 to 8,103 s each on 4 vCPUs (AMD EPYC).", "r²SCAN+rVV10 relaxation in VASP, 6 runs (97 to 102 atoms): 313 to 1,205 s each on 16 vCPUs (AMD EPYC).", "r²SCAN response to a field in VASP, 4 runs (97 to 102 atoms): 813 to 1,339 s each on 16 vCPUs (AMD EPYC, Intel Xeon).", "r²SCAN+rVV10 force constants in VASP, 4 runs (97 to 102 atoms): 435 to 781 s each on 16 vCPUs (AMD EPYC, Intel Xeon).", "r²SCAN+rVV10 elastic constants in VASP, 6 runs (97 to 102 atoms): 674 to 1,127 s each on 16 vCPUs (AMD EPYC, Intel Xeon).", "HSE06 levels in VASP, 4 runs (97 to 102 atoms): 98 to 212 s each on 16 vCPUs (AMD EPYC, Intel Xeon).", "r²SCAN optical spectrum in VASP, 4 runs (97 to 102 atoms): 315 to 768 s each on 16 vCPUs (AMD EPYC, Intel Xeon)."]}